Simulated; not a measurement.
{"formula": "NiMnI6", "space_group": "C2/m", "property": "magnetic ground state among collinear orders", "method": {"name": "r²SCAN+U+rVV10 (U = 2.4 eV on Ni and 1.7 eV on Mn)", "program": "dft", "known_error": "On oxides and halides with a U in our tests, it told rightly whether a magnet has a net moment or is an antiferromagnet in 158 of 184, missed measured ordered moments by 0.3 μB on average, and gave an order to 10 of 11 that really have none. Its competing phases and elements may have used any of our builds. Put on one zero, their energies agreed within 0.13 meV per atom in nine of ten, but about one magnetic run in fifty ended in another state."}, "notes": ["The moments are spins alone, and a site's is that within a sphere whose radius is about 0.4 of its atom's shortest bond.", "A label such as I1 counts that element's sites, in the structure's order.", "The values with spin–orbit coupling rest on a further run, with no atom moved and the spins started along c. All the others leave it out.", "The polarisation is averaged over about 0.1 eV.", "Moments that are too large can reverse the polarisation's sign, as they do in iron."], "caution": "Some of these results are doubtful; see the notes after them.", "values": {"magnetic_order": "ferrimagnetic", "kind_of_order_is_decided_in_this_method": true, "net_moment_μB_per_formula_unit": 2.38, "magnetisation_T": 0.1, "site_moments_μB": {"Ni": -1.44, "Mn": 4.24, "I1": -0.04, "I2": -0.09}, "spin_polarisation_at_fermi_level_percent": 2, "with_spin_orbit": {"sizes_of_spin_moments_μB": {"Ni": 1.45, "Mn": 4.27, "I": 0.12}, "net_spin_moment_μB_per_formula_unit": 2.01}, "without_it_on_the_same_k_points": {"sizes_of_spin_moments_μB": {"Ni": 1.45, "Mn": 4.24, "I": 0.13}, "net_spin_moment_μB_per_formula_unit": 1.86}, "list_of_orders": [{"order": "parallel spins on Mn with Ni opposed", "energy_meV_per_magnetic_atom": 0}, {"order": "spins opposed in none of the Mn–Ni pairs at 3.68 Å, all at 5.99 Å, 2/3 of the Ni–Ni pairs at 7.03 Å and all at 7.03 Å", "energy_meV_per_magnetic_atom": 3.1}, {"order": "spins opposed in all of the Mn–Ni pairs at 3.68 Å, all at 5.99 Å, 2/3 of the Ni–Ni pairs at 7.03 Å and none at 7.03 Å", "energy_meV_per_magnetic_atom": 4.7}]}, "structure": {"cell": {"a": 7.035, "b": 12.114, "c": 7.027, "beta": 116.65}, "sites": [["Ni", "2a", 0, 0, 0], ["Mn", "2d", 0, 0.5, 0.5], ["I", "4i", 0.2407, 0, 0.7544], ["I", "8j", 0.249, 0.1607, 0.2465]], "relaxed_in": "r²SCAN+U+rVV10 (U = 2.4 eV on Ni and 1.7 eV on Mn)", "starting_structure": "a calculated one from the Alexandria database"}, "ground_state": {"method": "r²SCAN+U+rVV10", "program": "dft", "energy_above_hull_meV_per_atom": 149}, "notes_on_the_results": {"notes": ["By their coarse meshes of k-points, the list's energies can be several meV off.", "The crystal's relaxation moved far from the starting structure.", "Spins are opposed in all of the Mn–Ni pairs at 3.69 Å. The pairs that I bridges at over 140° are Mn–I–Ni at 5.98 Å (179°), all opposed.", "This is the lowest state found from ten collinear starts. The list's distances and energies, per Ni or Mn atom, are from rougher runs with fewer k-points, on the structure relaxed from parallel spins. With the two compared states relaxed and with the full k-points, the best other state whose large spins aren't parallel lies 5.3 meV per Ni or Mn atom higher. The list leaves out further states, from +20 up.", "The electrons with a U may settle in several states, and this is the lowest that a search found in this cell. A run that starts from free atoms' orbitals, with high parallel spins, ends instead in another metallic state. That lies 2 meV per atom above the lowest state that a search of the orbitals finds, with both on a starting guess that a learned potential had relaxed and DFT hadn't.", "The crystal comes out as a metal with its U, which suits insulators: a U favours moments, and an order of charges or orbitals that would open a gap can be missed."]}}